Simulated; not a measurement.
{"title": "Co-reactant's ligand exchange, on amorphous InGaZnO₄ with 6.9 OH per nm²: first SiH(NMe₂)₃ binds at O–H and loses NMe₂ as HNMe₂; and in this step H₂O replaces the grafted group's NMe₂ with OH, releasing HNMe₂", "sort": "co-reactant's ligand exchange", "process": "Steps of this sort occur in a co-reactant's half-cycle of atomic layer deposition. These molecules and this surface are one of many combinations that were calculated for comparison, and need not be a working process.", "equation": "O–SiH(NMe₂)₂* + H₂O → O–SiH(NMe₂)(OH)* + HNMe₂", "notation": "A star marks what is bound to the surface. The atoms before a grafted atom count the surface's hydrogens that its ligands have taken, and it may be bonded to more. NMe₂ is dimethylamido.", "surface": "amorphous InGaZnO₄ with 6.9 OH per nm², carrying the product of O–H* + SiH(NMe₂)₃ → O–SiH(NMe₂)₂* + HNMe₂. Its Si atom is bonded to one O of the face's own", "molecules": ["SiH(NMe₂)₃, tris(dimethylamino)silane (3DMAS)", "H₂O, water", "HNMe₂, dimethylamine"], "series": [{"series": "on several surfaces: first SiH(NMe₂)₃ binds at X–H and loses NMe₂ as HNMe₂; and in this step H₂O replaces the grafted group's NMe₂ with OH, releasing HNMe₂", "what_changes": "the surface", "here": "amorphous InGaZnO₄ with 6.9 OH per nm²"}, {"series": "on amorphous InGaZnO₄ with 6.9 OH per nm²: first SiHL₃ binds at O–H and loses L as HL; and in this step H₂O replaces the grafted group's L with OH, releasing HL", "what_changes": "the ligand L", "here": "NMe₂"}, {"series": "on amorphous InGaZnO₄ with 6.9 OH per nm²: first a precursor of Si binds at O–H and loses NMe₂ as HNMe₂; and in this step H₂O replaces the grafted group's NMe₂ with OH, releasing HNMe₂", "what_changes": "the rest of the precursor", "here": "SiH(NMe₂)₃"}], "method": {"slab": "The slab was cut from a glass that the learned potential PET-MAD-S 1.6 quenched from the melt, and that r²SCAN+rVV10 relaxed to zero stress. Its lower part is held, and carries three split water molecules. That potential placed the water, and annealed the slab, and r²SCAN+rVV10 then chose among several forms. This is one patch of 1.2 nm² of one glass, whose sites differ from each other and from other patches'. For this record DFT relaxed all but the 49 held atoms of the slab's 124 (Ga₁₂In₁₂Zn₁₂SiC₄H₂₆N₂O₅₅), in a periodic cell of 10.83 by 10.76 Å at 88° (1.16 nm²) that is 30 Å high. Any DFT that went into making the slab beforehand, as for its lattice constants, was done in our DFT code, another plane-wave PAW code.", "dft": "Plane-wave PAW DFT in VASP 6.6.1, with a cutoff of 500 eV, the Γ point alone, Gaussian smearing of 0.01 eV and a dipole correction. Each gas is one molecule in a box, at the same cutoff. The PAW datasets are VASP's C_GW_new, Ga_d, H_GW, In_d, N_GW_new, O_GW_new, Si and Zn_GW, whose projectors are applied in real space on slabs. Structures were converged on r²SCAN+rVV10's own forces, to 0.03 eV/Å unless a doubt says otherwise, by our optimiser, in which a learned potential only chooses the next point. Each energy is then a single point from a fresh start, with its total moment held at a whole number. Where a closed shell on a slab had orbitals that polarise easily, or a narrow gap, a start with opposed moments was tried too, and a triplet if that won, if the gap was narrow or, in r²SCAN+rVV10, if one atom had filled and empty levels close together. A molecule with a small gap was tried at other total moments. Other methods began from r²SCAN+rVV10's moments, and on a slab kept an open shell's total. The lowest state is given, and that search can miss a lower one. The values in HSE06-D3(BJ), rev-vdW-DF2 and RPBE are such single points on r²SCAN+rVV10's structures, and not those methods' own minima or saddles. RPBE has no dispersion term, so can put a state that dispersion binds, as it does a large adsorbed molecule, far too high. Short launches in RPBE start each run, seed its spins, and print the charges of r²SCAN+rVV10's orbitals, which they then hold still. Their energies and forces, of which VASP can warn, aren't used.", "search": "Paths were searched with the potential PET-MAD (PET-MAD-S 1.6, learned from r²SCAN without spin), with D3(BJ) added. From 6 choices of reacting atoms it relaxed 224 poses with the bonds half made, tried to climb from 32 of them to saddles, and drove the bonds from 20 other starts, and found 20 paths, repeats included. The choices were of these sorts: at the grafted Si, with the molecule's hydrogen going straight to the NMe₂; at the grafted Si, with the molecule's proton passed on by an OH bonded to one Ga and one In; at the grafted Si, with the molecule's proton passed on by an OH bonded to two Zn. A second learned potential made 153 further searches for saddles and relaxed 200 poses of the adsorbed gas. 5 of the lowest paths were then tried in DFT. The record gives one that runs downhill from the gas if there is one, and otherwise the lowest, preferring those without side reactions. Each saddle has a negative curvature in DFT, and was followed down on both sides. A lower path, or another reaction altogether, may exist. Any barrier between the gas and the path's start wasn't searched for in DFT.", "zero_point_terms": "They are harmonic, from the vibrations of 20 atoms at and around the reacting bonds, with all the others held. Each is for r²SCAN+rVV10's own states, and needn't suit a method whose value is between others. DFT's are from central differences of 0.03 Å, which soften the turning of an X–H, so that a free H₂'s or HF's reads up to about 200i cm⁻¹. "}, "known_errors": ["This sort of step missed our check against measurements. Against 4 measured apparent activation energies, of silanes with silica's OH and of water with Al–CH₃, with zero-point terms added, r²SCAN+rVV10 was off by 0.27 eV on average (31% of their mean size), and too low in 2. On the same structures the error was 0.26 eV (30%) in HSE06-D3(BJ), 0.28 eV (33%) in rev-vdW-DF2, 0.48 eV (56%) in RPBE. Of 5 differences over 0.3 eV between those cases, r²SCAN+rVV10 had the right sign in 3, and was off by 0.45 eV (55%) on average. One reference was measured in supercritical CO₂, and one is our slope through two measured rates. No barrier of a metal precursor, or on a nitride, was checked. As a rough test of energies, one molecule's ligand exchanges in r²SCAN+rVV10 released this share of a whole cycle's measured heat, which includes the film's condensation: 72% for Al₂O₃. These checks, and any counts of repeated searches, are from calculations in our DFT code, another code. On our DFT code's structures for 81 cases, VASP's barriers and energies differed from that code's by a mean 0.016 eV in r²SCAN+rVV10 (1.4% of their mean size), by 0.009 eV or less in HSE06-D3(BJ) and RPBE (under 1%), and by 0.031 eV in rev-vdW-DF2 (3%). In the 38 quickest of 64 cases that were repeated whole, r²SCAN+rVV10's values differed by a median 0.013 eV (1%). But three of those searches ended with another path or site, and had values up to fourfold, or 1.5 eV, apart.", "In 97 random steps of this kind, searched with one potential, a second search with twice the tries found a path more than 0.1 eV lower, or one with no barrier, in 16, where barriers averaged 0.9 eV. Three slower ones hadn't ended, and neither search can find a mechanism that wasn't among its routes.", "In our DFT code, a finer k-mesh moved barriers and reaction energies by under 0.01 eV on average (under 1%), and by 0.17 eV at most.", "Energies are electronic ones, extrapolated to no smearing, with no zero-point, thermal or entropy terms and no spin–orbit coupling. They hold for this slab and coverage, and the slab's size wasn't varied for this case."], "doubts": ["Some of these results are doubtful; see the notes after them."], "reacting_bonds": {"site_and_mechanism": "at the grafted Si, with the molecule's proton passed on by an OH bonded to one Ga and one In", "bonds_to_form": ["Si105–O125", "H126–O76", "H104–N108"], "bonds_to_break": ["O125–H126", "O76–H104"], "bonds_free_to_break_or_stay": ["Si105–N108"]}, "outcome": "Three saddles were found on the path. The path's largest rise is from the path's end to the products apart.", "values": [{"quantity": "barrier", "definition": "The energy of saddle 3 less that of the adsorbed complex. It's the path's largest rise from a minimum to a later saddle. The path itself starts 0.47 eV above the latter, and no barrier between those two was calculated. In HSE06-D3(BJ) and RPBE, another of the path's saddles or minima gives a larger value, which is the one given.", "eV": {"r²SCAN+rVV10": 0.82, "HSE06-D3(BJ)": 0.78, "rev-vdW-DF2": 0.71, "RPBE": 0.21}, "agreement": "The slab's 3 methods with dispersion span 0.11 eV, or 13% of r²SCAN+rVV10's value.", "zero_point_term_to_add_eV": {"r²SCAN+rVV10": 0.05}}, {"quantity": "saddle's energy from the gas", "definition": "The energy of saddle 3 less that of the reactants apart. It's negative where the saddle lies below the gas's level. In HSE06-D3(BJ) and RPBE, another of the path's saddles or minima gives a larger value, which is the one given.", "eV": {"r²SCAN+rVV10": 0.02, "HSE06-D3(BJ)": 0.04, "rev-vdW-DF2": -0.01, "RPBE": -0.14}, "agreement": "The slab's 3 methods with dispersion lie on both sides of zero, and span 0.05 eV.", "zero_point_term_to_add_eV": {"r²SCAN+rVV10": 0.15}}, {"quantity": "reverse barrier", "definition": "The energy of saddle 3 less that of the path's end. It's the largest such rise on the way back from the path's end. In HSE06-D3(BJ) and RPBE, another of the path's saddles or minima gives a larger value, which is the one given.", "eV": {"r²SCAN+rVV10": 1.52, "HSE06-D3(BJ)": 1.49, "rev-vdW-DF2": 1.42, "RPBE": 1.26}, "agreement": "The slab's 3 methods with dispersion span 0.10 eV, or 7% of r²SCAN+rVV10's value.", "zero_point_term_to_add_eV": {"r²SCAN+rVV10": 0.04}}, {"quantity": "largest rise", "definition": "Each method's own largest rise from one state to a later one, between the reactants and the products, among the states that it calculated. In r²SCAN+rVV10 it's from the path's end to the products apart.", "eV": {"r²SCAN+rVV10": 1.12, "HSE06-D3(BJ)": 1.08, "rev-vdW-DF2": 1.01, "RPBE": 0.21}, "agreement": "The slab's 3 methods with dispersion span 0.11 eV, or 10% of r²SCAN+rVV10's value.", "zero_point_term_to_add_eV": {"r²SCAN+rVV10": -0.05}}, {"quantity": "adsorption energy", "definition": "The energy of the adsorbed complex less that of the reactants apart. It's negative where the gas binds, before it reacts. Only places near the reacting sites were searched.", "eV": {"r²SCAN+rVV10": -0.8, "HSE06-D3(BJ)": -0.74, "rev-vdW-DF2": -0.73, "RPBE": -0.35}, "agreement": "The slab's 3 methods with dispersion agree on the sign, and span 0.07 eV, or 9% of r²SCAN+rVV10's value. RPBE, without dispersion, has the same sign as r²SCAN+rVV10.", "zero_point_term_to_add_eV": {"r²SCAN+rVV10": 0.11}}, {"quantity": "reaction energy", "definition": "The energy of the products apart less that of the reactants apart. It's negative where the step releases energy. The surface after was relaxed from this path's end, and may not be in its lowest form.", "eV": {"r²SCAN+rVV10": -0.38, "HSE06-D3(BJ)": -0.38, "rev-vdW-DF2": -0.42, "RPBE": -1.47}, "agreement": "The slab's 3 methods with dispersion agree on the sign, and span 0.04 eV, or 11% of r²SCAN+rVV10's value. RPBE, without dispersion, has the same sign as r²SCAN+rVV10.", "zero_point_term_to_add_eV": {"r²SCAN+rVV10": 0.07}}, {"quantity": "reaction energy to the lowest product found", "definition": "The same equation's energy, to the lowest product of a separate search over sites and conformers, which a learned potential proposed and DFT relaxed. No path to that product was calculated. This case's series take this value. Its route or site, before it relaxed: at the grafted Si, with the molecule's hydrogen going straight to the NMe₂. In it Si105 is bonded to H106, O66, O125 and N108; O125 is bonded to H127 and Si105. It's the lower of the two in r²SCAN+rVV10, but in RPBE the product of the plain reaction energy lies lower.", "eV": {"r²SCAN+rVV10": -0.43, "HSE06-D3(BJ)": -0.48, "rev-vdW-DF2": -0.48, "RPBE": -1.31}, "agreement": "The slab's 3 methods with dispersion agree on the sign, and span 0.05 eV, or 12% of r²SCAN+rVV10's value. RPBE, without dispersion, has the same sign as r²SCAN+rVV10."}, {"quantity": "reaction energy before anything leaves", "definition": "The energy of the path's end less that of the reactants apart.", "eV": {"r²SCAN+rVV10": -1.5, "HSE06-D3(BJ)": -1.46, "rev-vdW-DF2": -1.43, "RPBE": -1.4}, "agreement": "The slab's 3 methods with dispersion agree on the sign, and span 0.07 eV, or 5% of r²SCAN+rVV10's value. RPBE, without dispersion, has the same sign as r²SCAN+rVV10.", "zero_point_term_to_add_eV": {"r²SCAN+rVV10": 0.12}}, {"quantity": "desorption energy of what leaves", "definition": "The energy of the products apart less that of the path's end. It includes the surface's relaxation afterwards, and no barrier to it was searched for.", "eV": {"r²SCAN+rVV10": 1.12, "HSE06-D3(BJ)": 1.08, "rev-vdW-DF2": 1.01, "RPBE": -0.07}, "agreement": "The slab's 3 methods with dispersion agree on the sign, and span 0.11 eV, or 10% of r²SCAN+rVV10's value. RPBE, without dispersion, has the opposite sign to r²SCAN+rVV10.", "zero_point_term_to_add_eV": {"r²SCAN+rVV10": -0.05}}], "rate_constants": {"about": "log₁₀ of rates in s⁻¹ over one saddle at one site, by harmonic transition-state theory. Each takes its method's energies, and r²SCAN+rVV10's quantum vibrations of the atoms that the zero-point terms cover, with those under 50 cm⁻¹ raised to that. The spread is that of the methods with dispersion. It isn't the whole error, since tunnelling, other paths, anharmonic motion and the other atoms' entropy are left out. None is given where a barrier is too low for the theory, or from a molecule that the method binds by under 3kT. They haven't been checked against measurements, and aren't rates of growth or etching.", "tables": [{"of": "From the gas over saddle 3. It's for a free site and an ideal gas at 1 Torr, and holds while adsorbed molecules mostly desorb again. None is given where they would mostly fill the site. In RPBE another saddle or minimum gives a larger rise, so there the step is probably slower.", "rates": [{"celsius": 100, "log10_per_second": {"r²SCAN+rVV10": 0.0, "HSE06-D3(BJ)": 0.1, "rev-vdW-DF2": 0.4, "RPBE": 4.8}, "spread_in_decades": 0.4}, {"celsius": 200, "log10_per_second": {"r²SCAN+rVV10": 0.4, "HSE06-D3(BJ)": 0.5, "rev-vdW-DF2": 0.8, "RPBE": 4.2}, "spread_in_decades": 0.4}, {"celsius": 300, "log10_per_second": {"r²SCAN+rVV10": 0.7, "HSE06-D3(BJ)": 0.7, "rev-vdW-DF2": 1.0, "RPBE": 3.8}, "spread_in_decades": 0.3}, {"celsius": 400, "log10_per_second": {"r²SCAN+rVV10": 0.9, "HSE06-D3(BJ)": 0.9, "rev-vdW-DF2": 1.1, "RPBE": 3.6}, "spread_in_decades": 0.2}]}, {"of": "From the adsorbed complex over saddle 3. The molecule can desorb instead, so this doesn't rank gases by how readily they react. In RPBE another saddle or minimum gives a larger rise, so there the step is probably slower. Another stretch of the step rises by more than this barrier, so the whole step can be slower.", "rates": [{"celsius": 100, "log10_per_second": {"r²SCAN+rVV10": 0.8, "HSE06-D3(BJ)": 1.7, "rev-vdW-DF2": 2.2, "RPBE": 11.7}, "spread_in_decades": 1.4}, {"celsius": 200, "log10_per_second": {"r²SCAN+rVV10": 3.2, "HSE06-D3(BJ)": 4.0, "rev-vdW-DF2": 4.4, "RPBE": 11.9}, "spread_in_decades": 1.2}, {"celsius": 300, "log10_per_second": {"r²SCAN+rVV10": 4.8, "HSE06-D3(BJ)": 5.4, "rev-vdW-DF2": 5.8, "RPBE": 11.9}, "spread_in_decades": 1.0}, {"celsius": 400, "log10_per_second": {"r²SCAN+rVV10": 6.0, "HSE06-D3(BJ)": 6.5, "rev-vdW-DF2": 6.8, "RPBE": 12.0}, "spread_in_decades": 0.8}]}, {"of": "Backwards from the path's end over saddle 3. The molecule can desorb instead, so this doesn't rank gases by how readily they react. In RPBE another saddle or minimum gives a larger rise, so there the step is probably slower.", "rates": [{"celsius": 100, "log10_per_second": {"r²SCAN+rVV10": -8.7, "HSE06-D3(BJ)": -8.1, "rev-vdW-DF2": -7.4, "RPBE": null}, "spread_in_decades": 1.3}, {"celsius": 200, "log10_per_second": {"r²SCAN+rVV10": -4.3, "HSE06-D3(BJ)": -3.8, "rev-vdW-DF2": -3.2, "RPBE": null}, "spread_in_decades": 1.1}, {"celsius": 300, "log10_per_second": {"r²SCAN+rVV10": -1.3, "HSE06-D3(BJ)": -0.9, "rev-vdW-DF2": -0.5, "RPBE": null}, "spread_in_decades": 0.8}, {"celsius": 400, "log10_per_second": {"r²SCAN+rVV10": 0.7, "HSE06-D3(BJ)": 1.0, "rev-vdW-DF2": 1.4, "RPBE": null}, "spread_in_decades": 0.7}]}]}, "notes": ["O125–H126 parted between intermediate 3 and intermediate 4, along a rough scan that rose by 0.02 eV at most and stayed below the highest saddle.", "Where two minima follow each other on the path, the saddle between them wasn't located. They can differ in conformation or in bonding.", "HSE06-D3(BJ)'s exact exchange is on VASP's coarser grid (PRECFOCK = Fast). "], "states": {"about": "All of these are r²SCAN+rVV10's, unless a key names another method. An atom's number is its place in the cell, and a bonded neighbour is any atom within about 1.3 times the sum of the covalent radii, which at a saddle can be a mere contact. Energies count from the surface before the step, with any arriving gas far away. An imaginary wavenumber is from DFT's curvature along a direction that the optimiser's model gave, so its size is roughly a lower limit. Stiff vibrations are the harmonic ones above 1300 cm⁻¹, of the atoms around the reacting bonds alone. A slab's gap and edges are those of the whole thin slab at its k-points, surface states and underside included, so they aren't the material's own. Where a molecule has no bound empty level, its LUMO is a state of its box. The dipole is the whole cell's, and is positive where its positive end is on top. Bader's charges are from VASP's smooth valence density, in basins that critic2 found, and in tests lay up to 0.23 e from those of our DFT code (about 6% of Si's, and 10% of H's). ", "in_order": [{"state": "the surface before the step", "is": "a minimum", "lengths_Å": {"H104–N108": 1.8, "O76–H104": 0.99, "Si105–N108": 1.75}, "bonded_neighbours_Å": {"O76": "H104 0.99, Ga65 1.87, In63 2.18", "H104": "O76 0.99", "Si105": "H106 1.48, O66 1.60, N108 1.75, N117 1.79"}, "bader_charges_e": {"O76": -1.3, "H104": 0.64, "Si105": 3.0, "N108": -1.51}, "gap_eV": {"r²SCAN+rVV10": 1.84, "HSE06-D3(BJ)": 2.96}, "band_edges_from_the_vacuum_eV": {"r²SCAN+rVV10": {"highest_filled": -5.55, "lowest_empty": -3.71}, "HSE06-D3(BJ)": {"highest_filled": -6.37, "lowest_empty": -3.4}}, "dipole_e_Å": -0.18}, {"state": "the arriving gas", "is": "a molecule of H₂O", "lengths_Å": {"O125–H126": 0.96}, "stiff_vibrations_per_cm": [1629, 3778, 3882], "bonded_neighbours_Å": {"O125": "H126 0.96, H127 0.96", "H126": "O125 0.96"}, "bader_charges_e": {"O125": -1.25, "H126": 0.62}, "homo_lumo_gap_eV": {"r²SCAN+rVV10": 7.19, "HSE06-D3(BJ)": 7.95}}, {"state": "the adsorbed complex", "is": "a minimum off the path, the lowest that was found with the gas whole, which may lie at another site", "energy_eV": -0.8, "lengths_Å": {"O125–H126": 0.97, "H127–O97": 1.8, "O125–H95": 1.87}, "bonded_neighbours_Å": {"H95": "O94 0.98", "O97": "H101 0.96, Ga83 1.84", "O125": "H126 0.97, H127 0.98", "H126": "O125 0.97", "H127": "O125 0.98"}, "bader_charges_e": {"H95": 0.66, "O97": -1.3, "O125": -1.32, "H126": 0.65, "H127": 0.65, "sum over the atoms from the gas": -0.01}, "gap_eV": {"r²SCAN+rVV10": 1.86, "HSE06-D3(BJ)": 2.99}, "dipole_e_Å": -0.3}, {"state": "the path's start", "is": "a minimum", "energy_eV": -0.33, "lengths_Å": {"Si105–O125": 4.27, "H126–O76": 1.89, "H104–N108": 1.62, "O125–H126": 0.97, "O76–H104": 1.05, "Si105–N108": 1.8}, "other_bonds_since_the_reactants": "Ga70–N117 parted"}, {"state": "saddle 1", "is": "a saddle", "energy_eV": -0.32, "lengths_Å": {"Si105–O125": 4.25, "H126–O76": 1.86, "H104–N108": 1.42, "O125–H126": 0.98, "O76–H104": 1.13, "Si105–N108": 1.82}, "angles_deg": {"H126–O125–Si105": 62, "N108–Si105–O125": 75, "O125–H126–O76": 162, "H104–O76–H126": 98, "O76–H104–N108": 170, "Si105–N108–H104": 119}, "imaginary_wavenumber_per_cm": 251, "bonded_neighbours_Å": {"O76": "H104 1.13, Ga65 1.86, In63 2.16", "H104": "O76 1.13", "Si105": "H106 1.48, O66 1.59, N117 1.70, N108 1.82", "O125": "H127 0.97, H126 0.98", "H126": "O125 0.98"}, "bader_charges_e": {"O76": -1.29, "H104": 0.6, "Si105": 3.01, "N108": -1.44, "O125": -1.31, "H126": 0.66}, "gap_eV": {"r²SCAN+rVV10": 1.36, "HSE06-D3(BJ)": 2.34}, "dipole_e_Å": -0.34, "other_bonds_since_the_reactants": "Ga70–N117 parted"}, {"state": "intermediate 1", "is": "a minimum", "energy_eV": -0.49, "lengths_Å": {"Si105–O125": 4.37, "H126–O76": 1.77, "H104–N108": 1.07, "O125–H126": 0.99, "O76–H104": 1.64, "Si105–N108": 1.88}, "other_bonds_since_the_reactants": "Ga70–N117 parted"}, {"state": "intermediate 2", "is": "a minimum", "energy_eV": -0.47, "lengths_Å": {"Si105–O125": 4.61, "H126–O76": 1.83, "H104–N108": 1.06, "O125–H126": 0.99, "O76–H104": 1.71, "Si105–N108": 1.86}, "other_bonds_since_the_reactants": "Ga70–N117 parted"}, {"state": "saddle 2", "is": "a saddle", "energy_eV": 0.01, "lengths_Å": {"Si105–O125": 2.26, "H126–O76": 1.68, "H104–N108": 1.05, "O125–H126": 1.0, "O76–H104": 1.68, "Si105–N108": 1.89}, "angles_deg": {"H126–O125–Si105": 114, "N108–Si105–O125": 80, "O125–H126–O76": 153, "H104–O76–H126": 66, "O76–H104–N108": 168, "Si105–N108–H104": 115}, "bonded_neighbours_Å": {"O76": "Ga65 1.83, In63 2.09", "H104": "N108 1.05", "Si105": "H106 1.50, O66 1.62, O125 2.26, N117 1.71, N108 1.89", "O125": "H127 0.98, H126 1.00, Si105 2.26", "H126": "O125 1.00"}, "bader_charges_e": {"O76": -1.28, "H104": 0.53, "Si105": 3.02, "N108": -1.42, "O125": -1.33, "H126": 0.67}, "gap_eV": {"r²SCAN+rVV10": 1.72, "HSE06-D3(BJ)": 2.72}, "dipole_e_Å": -0.12, "other_bonds_since_the_reactants": "Ga70–N117 parted"}, {"state": "intermediate 3", "is": "a minimum", "energy_eV": -0.01, "lengths_Å": {"Si105–O125": 1.97, "H126–O76": 1.51, "H104–N108": 1.04, "O125–H126": 1.04, "O76–H104": 1.75, "Si105–N108": 1.92}, "other_bonds_since_the_reactants": "Ga70–N117 parted"}, {"state": "intermediate 4", "is": "a minimum", "energy_eV": -0.14, "lengths_Å": {"Si105–O125": 1.77, "H126–O76": 1.01, "H104–N108": 1.02, "O125–H126": 1.63, "O76–H104": 2.23, "Si105–N108": 1.99}, "other_bonds_since_the_reactants": "Ga70–N117 parted"}, {"state": "saddle 3", "is": "a saddle", "energy_eV": 0.02, "lengths_Å": {"Si105–O125": 1.69, "H126–O76": 0.99, "H104–N108": 1.02, "O125–H126": 1.73, "O76–H104": 2.55, "Si105–N108": 2.49}, "angles_deg": {"H126–O125–Si105": 138, "N108–Si105–O125": 75, "O125–H126–O76": 154, "H104–O76–H126": 53, "O76–H104–N108": 121, "Si105–N108–H104": 116}, "bonded_neighbours_Å": {"O76": "H126 0.99, Ga65 1.86, In63 2.18", "H104": "N108 1.02", "Si105": "H106 1.48, O66 1.66, O125 1.69, N117 1.70", "O125": "H127 0.97, Si105 1.69", "H126": "O76 0.99"}, "bader_charges_e": {"O76": -1.32, "H104": 0.44, "Si105": 3.03, "N108": -1.19, "O125": -1.44, "H126": 0.67}, "gap_eV": {"r²SCAN+rVV10": 1.0, "HSE06-D3(BJ)": 1.97}, "dipole_e_Å": -0.36, "other_bonds_since_the_reactants": "Ga70–N117 parted"}, {"state": "the path's end", "is": "a minimum", "energy_eV": -1.5, "lengths_Å": {"Si105–O125": 1.66, "H126–O76": 1.06, "H104–N108": 1.02, "O125–H126": 4.43, "O76–H104": 3.12, "Si105–N108": 4.77}, "bonded_neighbours_Å": {"O76": "H126 1.06, Ga65 1.86, In63 2.17", "H104": "N108 1.02", "Si105": "H106 1.48, O66 1.60, O125 1.66, N117 1.74", "O125": "H127 0.98, Si105 1.66, Ga70 2.32", "H126": "O76 1.06"}, "bader_charges_e": {"O76": -1.31, "H104": 0.45, "Si105": 3.04, "N108": -1.18, "O125": -1.48, "H126": 0.63}, "gap_eV": {"r²SCAN+rVV10": 1.82, "HSE06-D3(BJ)": 2.94}, "dipole_e_Å": -0.1, "other_bonds_since_the_reactants": "Ga70–O125 formed, and Ga70–N117 parted"}, {"state": "the surface after the step", "is": "a minimum", "lengths_Å": {"Si105–O125": 1.67, "H126–O76": 0.97, "O125–H126": 4.37}, "stiff_vibrations_per_cm": [2216, 3539, 3769], "bonded_neighbours_Å": {"O76": "H126 0.97, Ga65 1.89, In63 2.27", "Si105": "H106 1.48, O66 1.60, O125 1.67, N117 1.74", "O125": "H127 0.98, Si105 1.67, Ga70 2.28", "H126": "O76 0.97"}, "bader_charges_e": {"O76": -1.28, "Si105": 3.04, "O125": -1.49, "H126": 0.63}, "gap_eV": {"r²SCAN+rVV10": 1.79, "HSE06-D3(BJ)": 2.91}, "band_edges_from_the_vacuum_eV": {"r²SCAN+rVV10": {"highest_filled": -5.57, "lowest_empty": -3.78}, "HSE06-D3(BJ)": {"highest_filled": -6.37, "lowest_empty": -3.46}}, "dipole_e_Å": -0.22, "other_bonds_since_the_reactants": "Ga70–O125 formed, and Ga70–N117 parted"}, {"state": "the leaving gas", "is": "a molecule of C₂H₇N", "lengths_Å": {"H104–N108": 1.01}, "bonded_neighbours_Å": {"H104": "N108 1.01"}, "bader_charges_e": {"H104": 0.39, "N108": -1.14}, "homo_lumo_gap_eV": {"r²SCAN+rVV10": 5.13, "HSE06-D3(BJ)": 5.61}}]}, "structures": {"about": "Positions in Å of the reacting groups and the atoms that hold them, with the vacuum along +z. The slab is periodic in its plane, so two bonded atoms may be printed a cell apart. The minima and saddles are r²SCAN+rVV10's."}, "notes_on_the_results": {"doubts": ["The path's start lies 0.47 eV above the adsorbed complex. No path up to it was converged, so a higher saddle may lie there. Or a much easier way may start from that complex."]}, "run_times": ["search for the lowest product with the learned potential PET-MAD and D3(BJ), 2 runs (127 to 134 atoms): 768 to 791 s each on 16 vCPUs (AMD EPYC).", "first guesses at the step's saddles with the learned potential PET-MAD and D3(BJ), 2 runs (127 to 134 atoms): 571 to 741 s each on 16 vCPUs (AMD EPYC).", "relaxations with a learned potential, and not DFT, 3 runs (117 to 127 atoms): 37 to 54 s each on one shared H100.", "checks of the proposed structures with the learned potential PET-MAD and D3(BJ), 3 runs (127 to 134 atoms): 106 to 327 s each on 8 vCPUs (AMD EPYC).", "r²SCAN+rVV10 relaxation in VASP, with the learned potential PET-MAD choosing the steps, 16 runs (105 to 127 atoms): 822 to 4,667 s each on 32 vCPUs (AMD EPYC, Intel Xeon).", "r²SCAN+rVV10 single point in VASP, after a rough start in RPBE, 25 runs (105 to 127 atoms): 629 to 1,935 s each on 32 vCPUs (AMD EPYC, Intel Xeon).", "r²SCAN+rVV10 relaxation of a molecule in VASP, with the learned potential PET-MAD choosing the steps, 4 runs (3 to 29 atoms): 92 to 1,168 s each on 8 vCPUs (AMD EPYC, Intel Xeon).", "r²SCAN+rVV10 single point of a molecule in VASP, after a rough start in RPBE, 4 runs (3 to 29 atoms): 86 to 243 s each on 8 vCPUs (AMD EPYC, Intel Xeon).", "relaxations with the learned potential PET-MAD and D3(BJ), 2 runs (117 to 124 atoms): 173 to 243 s each on 16 vCPUs (AMD EPYC).", "search for the step's paths with the learned potential PET-MAD and D3(BJ) (127 atoms): 8,885 s on 16 vCPUs (AMD EPYC).", "searches for saddles and their ends with a learned potential, and not DFT, 3 runs (127 atoms): 15 to 435 s each on one shared H100.", "turning groups about their bonds, with no energies: 3 s on 4 vCPUs (AMD EPYC).", "r²SCAN+rVV10 search for saddles and their ends in VASP, with the learned potential PET-MAD choosing the steps, 2 runs (127 atoms): 23,976 to 29,403 s each on 32 vCPUs (AMD EPYC).", "rev-vdW-DF2 single point in VASP, after a rough start in RPBE, 8 runs (117 to 127 atoms): 552 to 1,082 s each on 16 vCPUs (AMD EPYC, Intel Xeon).", "RPBE single point in VASP, after a rough start in RPBE, 8 runs (117 to 127 atoms): 364 to 590 s each on 16 vCPUs (AMD EPYC, Intel Xeon).", "HSE06-D3(BJ) single point in VASP, after a rough start in RPBE, 8 runs (117 to 127 atoms): 926 to 2,059 s each on 32 vCPUs (AMD EPYC, Intel Xeon).", "rev-vdW-DF2 single point of a molecule in VASP, after a rough start in RPBE, 2 runs (3 to 10 atoms): 31 to 66 s each on 8 vCPUs (AMD EPYC).", "RPBE single point of a molecule in VASP, after a rough start in RPBE, 2 runs (3 to 10 atoms): 17 to 33 s each on 8 vCPUs (AMD EPYC).", "HSE06-D3(BJ) single point of a molecule in VASP, after a rough start in RPBE, 2 runs (3 to 10 atoms): 25 to 47 s each on 8 vCPUs (AMD EPYC).", "r²SCAN+rVV10 force constants by finite differences in VASP, 7 runs (117 to 127 atoms): 16,065 to 39,779 s each on 32 vCPUs (AMD EPYC, Intel Xeon).", "r²SCAN+rVV10 force constants by finite differences in VASP, 2 runs (3 to 10 atoms): 363 to 1,930 s each on 8 vCPUs (AMD EPYC)."]}